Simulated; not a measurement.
{"formula": "LiTlCa2Cl6", "space_group": "R3", "property": "band gap", "method": {"name": "HSE06, without phonons or spin–orbit coupling, but for the values that name the coupling", "program": "dft", "known_error": "In our tests on ten halides of Tl or Pb, HSE06 without spin–orbit coupling missed the measured gap by 0.3 eV on average, either way."}, "notes": ["HSE06's band edges were sought on its k-mesh, at points where the ground state's bands lie at or near their edges, and where its own levels pointed to a narrower gap. So a place that symmetry doesn't fix is usually taken from those bands, and is only rough.", "The change that spin–orbit coupling makes to the gap is from HSE06 made self-consistent with it.", "In our tests on five halides of Tl or Pb, HSE06's gap with the coupling was 0.4 to 1.0 eV narrower than the measured one.", "Coordinates of k are in the reciprocal axes of the conventional cell."], "values": {"band_gap_eV": 5.19, "gap_type": "indirect, but nearly direct", "valence_top_at": "near k = (0.17, 0, 1.5)", "conduction_bottom_at": "zone-boundary point k = (0, 0, 1.5)", "least_direct_gap_eV": 5.2, "least_direct_gap_at": "zone-boundary point k = (0, 0, 1.5)", "band_gap_with_spin_orbit_eV": 4.95, "gap_type_with_spin_orbit": "direct, or nearly so", "least_direct_gap_with_spin_orbit_eV": 4.95}, "structure": {"cell": {"a": 7.03, "c": 18.671}, "sites": [["Li", "3a", 0, 0, 0], ["Tl", "3a", 0, 0, 0.4654], ["Ca", "3a", 0, 0, 0.1939], ["Ca", "3a", 0, 0, 0.6786], ["Cl", "9b", 0.0063, 0.34, 0.2649], ["Cl", "9b", 0.0949, 0.7414, 0.7593]], "relaxed_in": "r²SCAN+rVV10", "starting_structure": "a calculated one from the Alexandria database"}, "ground_state": {"method": "r²SCAN+rVV10", "program": "dft", "energy_above_hull_meV_per_atom": 55, "band_gap_eV": 4.55, "band_gap_with_spin_orbit_eV": 4.3, "magnetic_order": "none"}, "notes_on_the_results": {"notes": ["At their nearest, the two edges' k-points lie 0.17 Å⁻¹ apart."]}, "run_times": {"this_property": ["HSE06 single point with band energies, 2 runs (10 atoms, bands at 4 k-points): 15 s (16 k-points) and 16 s (25 k-points) on 16 vCPUs (Intel Xeon).", "HSE06+SOC single point with band energies (10 atoms, 16 k-points, bands at 4 k-points): 2.9 min on 16 vCPUs (Intel Xeon).", "Together these used 55 vCPU-minutes."]}}